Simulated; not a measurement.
{"formula": "Sc8P3Se4S", "space_group": "R-3m", "property": "Bader charges", "method": {"name": "r²SCAN, with Bader's analysis of the density", "program": "our DFT code", "known_error": "In our tests on over 100 crystals, our DFT code's and VASP's mean charges of an element differed by 0.01 e in the median, and by about 0.3 e at most, in perchlorates, where our DFT code's match a calculation with all the electrons."}, "notes": ["A Bader charge is not an oxidation state: in a salt it's usually smaller, and in an alloy it also counts how the atoms share the space.", "Our own script averages the atoms' charges, and gives any maximum of the density on a bond between two like atoms of a non-metal or metalloid to those atoms.", "Electrons between the atoms, as in an electride, count as an atom's unless the density has a maximum there."], "structure": {"cell": {"a": 7.562, "c": 18.878}, "sites": [["Sc", "6c", 0, 0, 0.2417], ["Sc", "18h", 0.1641, 0.8359, 0.0917], ["P", "9d", 0.5, 0, 0.5], ["Se", "3a", 0, 0, 0], ["Se", "9e", 0.5, 0, 0], ["S", "3b", 0, 0, 0.5]], "relaxed_in": "r²SCAN", "starting_structure": "a calculated one from the Alexandria database"}, "values": {"mean_charges_e": {"Sc": 1.65, "P": -1.97, "Se": -1.43, "S": -1.6}, "mean_basin_volumes_Å3": {"Sc": 11.0, "P": 27.3, "Se": 29.1, "S": 25.5}}, "ground_state": {"method": "r²SCAN", "program": "our DFT code", "energy_above_hull_meV_per_atom": 11, "magnetic_order": "none"}, "run_times": {"this_property": ["Our DFT code, r²SCAN single point with Bader charges (16 atoms, 9×9×9 k-mesh): 20 s on 16 vCPUs (AMD EPYC)."]}}